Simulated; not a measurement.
{"formula": "BaSn3O4", "space_group": "P-62c", "property": "band gap", "method": {"name": "HSE06, without phonons or spin–orbit coupling, but for the values that name the coupling", "program": "dft", "known_error": "In our tests on 31 oxides and halides of Zn, Cd, Ga, In, Ge, Sn or Sb, HSE06's gap was nearly always narrower than the measured one, by 0.55 eV on average."}, "notes": ["The change that spin–orbit coupling makes to the gap is from HSE06 made self-consistent with it."], "values": {"band_gap_eV": 2.57, "gap_type": "direct", "valence_top_at": "Γ", "conduction_bottom_at": "Γ", "least_direct_gap_eV": 2.57, "band_gap_with_spin_orbit_eV": 2.56, "least_direct_gap_with_spin_orbit_eV": 2.56}, "structure": {"cell": {"a": 7.708, "c": 6.069}, "sites": [["Ba", "2c", "1/3", "2/3", 0.25], ["Sn", "6h", 0.3465, 0.1619, 0.25], ["O", "2d", "2/3", "1/3", 0.25], ["O", "6g", 0.3834, 0, 0]], "relaxed_in": "r²SCAN", "starting_structure": "a calculated one, made by putting other elements into a structure from the Materials Project or the Crystallography Open Database and relaxing it with the learned potential PET-OMat"}, "ground_state": {"method": "r²SCAN", "program": "dft", "energy_above_hull_meV_per_atom": 33, "band_gap_eV": 2.18, "band_gap_with_spin_orbit_eV": 2.17, "magnetic_order": "none"}, "run_times": {"this_property": ["HSE06 single point, 2 runs (16 atoms): 27 s (3×3×3 k-mesh) and 50 s (36 k-points) on 16 vCPUs.", "HSE06+SOC single point (16 atoms, 3×3×3 k-mesh): 3.5 min on 16 vCPUs (AMD EPYC).", "Together these used 76 vCPU-minutes."]}}